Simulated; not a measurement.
{"formula": "Al(SeH)Se", "space_group": "Pma2", "property": "electric field gradients and quadrupole couplings", "method": {"name": "r²SCAN+rVV10", "program": "dft", "known_error": "In our tests on 74 crystals, 83 quadrupole couplings of various elements lay typically 10% from the measured ones, and within 25% four times in five, though small ones can be far off."}, "notes": ["The gradients are for atoms at rest. Vzz is the tensor's principal value of largest size. A coupling is the size of eQVzz/h, for the isotope's tabulated quadrupole moment Q (Stone, IAEA, INDC(NDS)-0833, 2021). A site's number counts its element's sites in the structure's order.", "Our tests had no ²H.", "The remaining notes are on the crystal's structure and ground state.", "The gap in r²SCAN+rVV10 is typically 20 to 30% too narrow, by our tests."], "caution": "Some of these results are doubtful; see the notes after them.", "values": {"sites": {"Al": {"Vzz_1e21_V_per_m2": -2.05, "asymmetry": 0.85, "Vzz_axis": "at 32° to its shortest bond (to Se)", "isotope": "27Al", "quadrupole_coupling_size_MHz": 7.28, "highest_NQR_line_MHz": 1.97}, "H": {"Vzz_1e21_V_per_m2": 1.21, "asymmetry": 0.0, "isotope": "2H", "quadrupole_coupling_size_MHz": 0.083, "highest_NQR_line_MHz": 0.063}, "Se1": {"Vzz_1e21_V_per_m2": 22.3, "asymmetry": 0.14}, "Se2": {"Vzz_1e21_V_per_m2": -12.6, "asymmetry": 0.38}}}, "structure": {"cell": {"a": 6.122, "b": 5.003, "c": 5.634}, "sites": [["Al", "2a", 0, 0, 0], ["H", "2c", 0.25, 0.038, 0.4495], ["Se", "2c", 0.25, 0.2535, 0.2613], ["Se", "2c", 0.25, 0.7379, 0.7831]], "relaxed_in": "r²SCAN+rVV10", "starting_structure": "a calculated one from the Alexandria database"}, "ground_state": {"method": "r²SCAN+rVV10", "program": "dft", "energy_above_hull_meV_per_atom": 10, "magnetic_order": "none"}, "notes_on_the_results": {"notes": ["By Löwdin's projections, Al's p orbital along the axis of Vzz holds 0.57 electrons, and the two across it 0.54 each on average. These counts move charge from anions to cations, so they compare only between sites with like neighbours, and to about 0.03 electron. In our tests an imbalance of under 0.2 electron followed the gradient poorly.", "Where the asymmetry is near 1, Vzz's sign and axis say little."]}, "run_times": {"this_property": ["r²SCAN+rVV10 single point with electric field gradients (8 atoms, 240 k-points): 15 s on 4 vCPUs (Intel Xeon).", "r²SCAN+rVV10 single point (8 atoms, 240 k-points): 22 s on 4 vCPUs (Intel Xeon).", "Together these used 2.5 vCPU-minutes."]}}